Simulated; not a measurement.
{"formula": "Cs2CrIF6", "space_group": "I4/mmm", "property": "refractive index and optical absorption", "method": {"name": "r²SCAN+U by independent particles, moved to HSE06's gap, without excitons, local fields, phonons or spin–orbit coupling", "program": "dft", "known_error": "We have no test on magnets, and in our tests on 54 other crystals with direct gaps over 1.2 eV, it missed the refractive index measured below the gap by 3% on average."}, "notes": ["The onsets share the error of HSE06's gap. In our tests on 44 magnetic insulators of 3d metals, HSE06 missed the measured gap, mostly an edge of absorption, by 0.7 eV on average, and was usually too wide.", "Coordinates of k are in the reciprocal axes of the conventional cell.", "The remaining notes are on the crystal's structure and ground state.", "In our tests on five chlorides and bromides, the gap in r²SCAN with a U was up to 1.5 eV too narrow. We have tested no fluoride, whose gap may be several eV too narrow.", "r²SCAN+U can choose the wrong magnetic order, or give one to a crystal that really has none."], "caution": "Some of these results are doubtful; see the notes after them.", "structure": {"cell": {"a": 7.197, "c": 8.18}, "sites": [["Cs", "4d", 0, 0.5, 0.25], ["Cr", "2a", 0, 0, 0], ["I", "2b", 0, 0, 0.5], ["F", "4e", 0, 0, 0.242], ["F", "8h", 0.1852, 0.1852, 0]], "relaxed_in": "r²SCAN+U (U = 1 eV on Cr)", "starting_structure": "a calculated one from the Alexandria database"}, "values": {"refractive_index_at_long_wavelengths": 1.59, "electronic_permittivity": 2.51, "refractive_index_at_589_nm": 1.6, "refractive_index_at_589_nm_by_polarisation": {"across c": 1.57, "along c": 1.66}, "birefringence_at_long_wavelengths": 0.087, "birefringence_at_589_nm": 0.092, "abbe_number": 47, "onset_of_direct_absorption_at_1_per_μm_eV": 3.43, "onset_above_band_gap_eV": 0.42, "onset_of_direct_absorption_at_10_per_μm_eV": 6.08, "direct_absorption_at_589_nm_per_μm": 0, "efficiency_of_an_ideal_solar_cell_0.5_μm_thick_by_direct_absorption_percent": 0.8}, "ground_state": {"method": "r²SCAN+U", "program": "dft", "energy_above_hull_meV_per_atom": 119, "magnetic_order": "ferromagnetic", "kind_of_order_is_decided_in_this_method": false}, "notes_on_the_results": {"notes": ["Every transition is moved up by 1.61 eV, which makes the least direct gap 3.07 eV, as in HSE06. The band gap in HSE06 is 3.01 eV, and without phonons nothing is absorbed between the two.", "The transition across r²SCAN+U's least direct gap, at a point near k = (0, 0, 0.48), is forbidden or nearly so: its Kane energy 2|p|²/m is under 0.01 eV. The first transition at that point whose mean Kane energy is 1 eV or more lies 3.01 eV higher.", "Direct absorption that is under 1 per μm, but can still matter in a thick piece, begins at the least direct gap of 3.07 eV.", "Some polarisation reaches 1 per μm at 3.40 eV, but from 3.51 to 5.98 eV none does, and only at 6.04 eV do they all. By axis, it is first reached at 3.40 eV across c and 6.04 eV along c. In between, the strongest absorption falls back to 0.00 per μm, at 5.13 eV.", "Up to 10 eV, the mean ε₂, smoothed by 0.1 eV, has peaks of 0.92 at 6.4 eV, 1.1 at 7.0 eV and 3.9 at 9.6 eV.", "Sunlight (AM1.5G) offers 1.8 mA/cm² above the band gap of 3.01 eV, of which a film 500 nm thick on a mirror, with no reflection at its front, absorbs 0.3 by direct transitions. With only the radiative loss of a perfect absorber with that gap, a film's efficiency would be 0.8%. That is as uncertain as the absorption near the edge.", "The shift exceeds the gap that it corrects, so the strength of the absorption near the edge is uncertain. Where that absorption is strong, the index is uncertain too, even at long wavelengths. In a magnet one shift for all transitions is crude, and those within an ion's own shell, which colour many such crystals, are missing. If p, d or f levels of I form a band edge, spin–orbit coupling mixes them, which can brighten a weak or forbidden transition, though not one that parity forbids, and can shrink the spread between polarisations.", "A weaker band lies below the main absorption, and the onset at 1 per μm may be either's.", "The remaining notes are on the crystal's structure and ground state.", "The magnetic order is undecided, since the lowest states are too close to rank with confidence.", "The gap depends on the order: in r²SCAN+U and on the same k-points, another state, with opposed spins and no net moment, has a gap that is 0.18 eV wider."]}, "run_times": {"this_property": ["HSE06 single point (10 atoms, 32 k-points, spin-polarised): 25 s on 16 vCPUs (Intel Xeon).", "r²SCAN+U single point with independent-particle optics (10 atoms, 6×6×6 k-mesh, 93 bands, k·p interpolation between the k-points, spin-polarised): 1.9 min on 4 vCPUs (Intel Xeon).", "r²SCAN+U single point with independent-particle optics (10 atoms, 6×6×6 k-mesh, 1 k-point for the optics, 20 empty bands, spin-polarised): 63 s on 4 vCPUs (Intel Xeon).", "Together these used 19 vCPU-minutes."]}}